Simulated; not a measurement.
{"formula": "Sr2NiPaO6", "space_group": "C2/m", "property": "magnetic ordering temperature, exchange couplings and magnons", "method": {"name": "r²SCAN+U (U = 2.4 eV on Ni) fit to collinear orders' energies, with a classical Monte Carlo", "program": "The DFT code and UppASD 6.0.2", "known_error": "On oxides and fluorides with a U it was mostly too low, and came within a quarter of the measured ordering temperature for 7 of 9 in our first test but only 1 of 11 in a second, where it gave 0.1 to 2 times the measured one, and it was far too high for a ferromagnetic iodide."}, "notes": ["These values belong to the calculated collinear order, which may well not be the real one, and another order would have others.", "The couplings are from the energies of collinear orders, with the relaxed crystal held. 18 runs were made, in cells of up to 40 atoms. The k-meshes have 36 to 75 points.", "The model leaves out anisotropy, which can hold a collinear order against a small gain.", "The Curie–Weiss temperature is much rougher than an ordering temperature, and can have the wrong sign where couplings compete.", "A coupling's neighbours are the number of such pairs that an atom of its first site has, on average.", "With the same couplings, quantum spins S would have mean-field and Curie–Weiss temperatures (S + 1)/S times as large as these classical ones.", "With a U the couplings and magnons may still be too strong. Classical spins order too low, which can hide that in the temperature.", "The values leave out spin–orbit coupling.", "The remaining notes are on the crystal's structure and ground state.", "Few compounds of Pa have been made, so a missing competing phase is likelier than usual.", "In our tests on oxides, the gap in r²SCAN with a U missed measured ones by 0.5 eV on average, and was about as often too wide as too narrow.", "r²SCAN+U can choose the wrong magnetic order, or give one to a crystal that really has none."], "caution": "Some of these results are doubtful; see the notes after them.", "structure": {"cell": {"a": 10.002, "b": 5.636, "c": 5.742, "beta": 122.85}, "sites": [["Sr", "4i", 0.2569, 0, 0.7711], ["Ni", "2a", 0, 0, 0], ["Pa", "2d", 0, 0.5, 0.5], ["O", "4i", 0.2534, 0, 0.327], ["O", "8j", 0.0396, 0.236, 0.8079]], "relaxed_in": "r²SCAN+U (U = 2.4 eV on Ni)", "starting_structure": "a calculated one from the Alexandria database"}, "values": {"curie_temperature_K": null, "mean_field_temperature_K": null, "curie_weiss_temperature_K": 6.7, "model_keeps_the_order": false, "magnon_bandwidth_meV": null, "mean_spins_with_what_they_induce_μB": {"Ni": 1.0}, "chief_couplings": [{"pair": "Ni–Ni", "distance_Å": 5.64, "neighbours": 2, "J_meV": -0.2}, {"pair": "Ni–Ni", "distance_Å": 5.74, "neighbours": 4, "J_meV": 0.27}, {"pair": "Ni–Ni", "distance_Å": 5.74, "neighbours": 2, "J_meV": 0.14}, {"pair": "Ni–Ni", "distance_Å": 5.9, "neighbours": 4, "J_meV": -0.29}, {"pair": "Ni–Ni", "distance_Å": 8.05, "neighbours": 4, "J_meV": 0.64}, {"pair": "Ni–Ni", "distance_Å": 8.41, "neighbours": 2, "J_meV": -0.3}]}, "ground_state": {"method": "r²SCAN+U", "program": "dft", "energy_above_hull_meV_per_atom": 53, "magnetic_order": "ferromagnetic", "kind_of_order_is_decided_in_this_method": false}, "notes_on_the_results": {"notes": ["They are fitted to E = −Σ J e·e over pairs of unit vectors, so a positive J favours parallel spins. There are 6 couplings, out to 8.4 Å, which take in those of longer bonds. The fit misses the energies by 0.07 meV per spin, where those energies span 4.0 meV per spin. So large a misfit could hide weak couplings that matter, so the results are rough. One of the orders lies 0.78 meV per spin below the calculated order.", "All of one atom's couplings add up to: Ni +1.73 meV.", "Cooled in UppASD, the model ends in a spiral with a period of about 7.7 Å, 0.88 meV per spin below this order. That gain is 50.4% of the cooled state's energy. In that state the Ni–Ni pairs at 5.74 Å that are parallel in this order have a mean cosine of −0.22, and the Ni–Ni pairs at 5.90 Å that are parallel in this order have a mean cosine of −0.17.", "In a classical Monte Carlo (UppASD) the cooled state orders at 9.7 K, against 13 K in mean field. Since that state isn't the collinear order that was calculated, neither of its temperatures is given as a value.", "The remaining notes are on the crystal's structure and ground state.", "The magnetic order is undecided, since the lowest states are too close to rank with confidence.", "The gap depends on the order: in r²SCAN+U and on the same k-points, another state, with opposed spins and no net moment, has a gap that is 0.18 eV wider."]}, "run_times": {"this_property": ["r²SCAN+U single point, 18 runs (spin-polarised): from 20 s (20 atoms, 75 k-points) to 97 s (40 atoms, 40 k-points) on 16 vCPUs (Intel Xeon), summing to 12 min.", "UppASD, classical Heisenberg Monte Carlo temperature scan with the model's ground state (1 spin and 9 couplings per cell, supercells of some thousands of spins): 25 s on 16 vCPUs (Intel Xeon).", "Together these used 3.3 vCPU-hours."]}}